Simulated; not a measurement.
{"formula": "MgZr4Se8", "space_group": "C2/m", "property": "orbital make-up of the electronic states", "method": {"name": "r²SCAN, with Löwdin's projections of the states", "program": "our DFT code", "known_error": "In our tests on 61 crystals, our DFT code and VASP agreed within 0.05 eV on a centre and 1 point on a share nine times in ten, but another choice of orbitals often changes a share by 10 to 60% of itself, and typically moves a centre by 0.1 eV, or by 0.3 for an early metal's d and 0.7 for a metal's p."}, "notes": ["Our DFT code projects the states on free atoms' orbitals, made orthogonal by Löwdin's method, and our own script averages over energy, so counts and shares are approximate.", "A shell's centre is the mean energy of the middle 80% of its filled states, over all its element's atoms, and its marks are the means around their 10% and 90% points. Its count includes its share of the bonds, so a formally empty shell has one too.", "Energies are from the Fermi level, and states are counted down to −17 eV. A shell may have gaps between its marks, so its centre is a mean and needn't be a level. Weight in a distant band can pull a mark far out, and the centre too.", "Densities of states are of both spins, and are converged to about 5%, except beside narrow peaks and in dips. Those at the Fermi level are averaged over about 0.1 eV, so beside a steep edge they take in its tail.", "The rest of the states lies in shells that aren't named, such as most elements' outer s, or in no orbital, as between the atoms. Most metals' empty p shells aren't projected on, so their neighbours' counts and shares take in part of that weight.", "These states are calculated without spin–orbit coupling, which would split Se 4p."], "values": {"filled_shells": {"Zr 4d": {"electrons_per_atom": 2.8, "centre_eV": null, "lower_mark_eV": null, "upper_mark_eV": -0.7}, "Se 4p": {"electrons_per_atom": 4.6, "centre_eV": -3.68, "lower_mark_eV": -5.3, "upper_mark_eV": -2.2}}, "states_at_the_fermi_level_per_eV_per_atom": 0.38, "mean_states_per_eV_per_atom_in_ranges_from_the_fermi_level": {"−1.5 to 0 eV": 0.12, "−0.3 to 0 eV": 0.37, "0 to 0.3 eV": 0.45, "0 to 1.5 eV": 0.57}, "shares_at_the_fermi_level_percent": {"Zr 4d": 77, "Se 4p": 17, "the rest": 6}, "states_at_the_fermi_level_per_eV_per_atom_of_its_element": {"Zr 4d": 0.95, "Se 4p": 0.11}}, "structure": {"cell": {"a": 13.04, "b": 7.549, "c": 9.178, "beta": 134.71}, "sites": [["Mg", "2a", 0, 0, 0], ["Zr", "4h", 0, 0.2588, 0.5], ["Zr", "4i", 0.2603, 0, 0.5144], ["Se", "4i", 0.0343, 0, 0.7393], ["Se", "4i", 0.4562, 0, 0.247], ["Se", "8j", 0.2094, 0.2471, 0.2494]], "relaxed_in": "r²SCAN", "starting_structure": "a calculated one from the Alexandria database"}, "ground_state": {"method": "r²SCAN", "program": "our DFT code", "energy_above_hull_meV_per_atom": 6, "magnetic_order": "none"}, "notes_on_the_results": {"notes": ["Part of Zr 4d lies far down, among the s bands, which pull its lower mark down to −9.5 eV, and can pull its centre too, which comes out at −3.71 eV, so neither is given as a value.", "Within 1.5 eV of the Fermi level the density of states, per eV and atom and averaged over about 0.1 eV, is highest (0.76) at +0.55 eV. Unaveraged, it is under 0.002, as in a gap or a very light band, from about −1.23 to −0.58 eV."]}, "run_times": {"this_property": ["Our DFT code, r²SCAN single point with density of states (13 atoms, 6×6×6 k-mesh, 11×11×11 k-mesh for the density of states): 87 s on 16 vCPUs (AMD EPYC)."]}}